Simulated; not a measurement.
{"formula": "SrAu3", "space_group": "Pnma", "property": "Mössbauer parameters", "of": {"nucleus": "197Au"}, "method": {"name": "r²SCAN", "program": "dft", "known_error": "Those of linear gold(I) were 11 to 38% too small, and those of square-planar gold(III) up to 1.9 mm/s off, most of all where the measured one is near zero."}, "notes": ["Spin–orbit coupling is left out, which can move the gradients at and beside Au. In our tests it moved some heavy elements' by next to nothing, and Bi's in Bi₂Se₃ by over half.", "The line was fitted to shifts from −1.47 to +2.45 mm/s, so one outside that range may be further off."], "structure": {"cell": {"a": 8.121, "b": 7.741, "c": 5.85}, "sites": [["Sr", "4c", 0.0335, 0.25, 0.1244], ["Au", "4c", 0.3769, 0.25, 0.8643], ["Au", "8d", 0.1749, 0.0574, 0.5865]], "relaxed_in": "r²SCAN", "starting_structure": "a calculated one from the Alexandria database"}, "values": {"sites": {"Au1": {"isomer_shift_mm_per_s": null, "quadrupole_splitting_mm_per_s": 2.98, "Vzz_1e21_V_per_m2": 28.0, "asymmetry": 0.2, "Vzz_axis": "at 62° to its shortest bond (to Au)"}, "Au2": {"isomer_shift_mm_per_s": null, "quadrupole_splitting_mm_per_s": 2.64, "Vzz_1e21_V_per_m2": 23.0, "asymmetry": 0.73, "Vzz_axis": "at 86° to its shortest bond (to Au)"}}}, "ground_state": {"method": "r²SCAN", "program": "dft", "energy_above_hull_meV_per_atom": 29, "magnetic_order": "none"}, "notes_on_the_results": {"notes": ["The parameters are for atoms at rest. Velocities are for the γ ray of 77.3 keV. The splitting has the sign of eQVzz, for the ground level's tabulated quadrupole moment Q of +547 mb (Stone, IAEA, INDC(NDS)-0833, 2021). A site's number counts its element's sites in the structure's order.", "At Au1 the isomer shift comes out as +2.97 mm/s.", "At Au2 the isomer shift comes out as +3.05 mm/s.", "By Löwdin's projections in the DFT code, Au1's d orbitals hold 9.71 electrons, and dxy + dx²−y² − (dxz + dyz)/2 − dz² is −0.01, with z along the axis of Vzz; Au2's d orbitals hold 9.74 electrons, and dxy + dx²−y² − (dxz + dyz)/2 − dz² is −0.01, with z along the axis of Vzz. These counts move charge from anions to cations, so they compare only between sites with like neighbours, and to about 0.03 electron. A positive imbalance makes Vzz more positive, but uneven p orbitals, which aren't counted, often outweigh it.", "The isomer shift is against a source in Pt, from the density at the nucleus by a straight line that is fitted to the measured shifts of 12 sites. It misses those by nearly a fifth of their range, so the shift isn't given as a value."]}, "run_times": {"this_property": ["r²SCAN single point with electric field gradients (16 atoms, 540 k-points): 77 s on 4 vCPUs (Intel Xeon).", "r²SCAN single point with electric field gradients on a coarser k-mesh as a check (16 atoms, 250 k-points): 36 s on 4 vCPUs (AMD EPYC).", "r²SCAN single point (16 atoms, 250 k-points): 26 s on 16 vCPUs (AMD EPYC).", "Together these used 14 vCPU-minutes."]}}